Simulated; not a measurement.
{"material": "amorphous SiO₂/largely crystalline HfO₂ with an oxide layer of 75% Cs and 25% Pb", "family": "dipole layers between amorphous silica and largely crystalline hafnia", "design": {"dopant": "Cs", "codopant": "Pb", "share": 25}, "added_cations_1e14_per_cm2": {"Cs": 5.44, "Pb": 1.81}, "method": "Learned potentials made this structure. NEP89 quenched the two films, and PET-MAD relaxed them, and then, with every mass set to 25 u, melted the middle of the stack at 5000 K, held it at 3200 K for 4.5 ps, cooled it to 1400 K in 9 ps and then to 100 K, and relaxed it. r²SCAN in our DFT code at 500 eV (PAW, Γ point, dipole correction) then relaxed it for up to 12 steps, towards 0.12 eV/Å. Atoms tagged 0 stayed where the potentials put them, and those tagged 2 moved as one body. The undoped stacks' and crystalline oxides' values were calculated beforehand in our DFT code, with the same PAW files. A threshold shift is the vacuum step of a blank, which is the same stack with a layer of HfO₂, less this stack's.", "check_against_measurements": {"summary": "This method missed its check against measured shifts twice. At first, against the stack with no layer, only three of La, Al, Y, Mg and Sc had the right sign, where four were asked. The blank was brought in after that, and Ti, Ta, Sr and three lanthanides were tried, the last with Y standing in for them in the melt. Differences between layers were then 0.32 V off (root mean square), where 0.25 was allowed and predicting no change gives 0.44. Against the blank, ten of the 11 shifts were too negative, and two of the three measured as positive weren't reproduced. The most negative shift was about twice the largest reported for it, and for the four new elements with negative measured shifts, differences were no better than predicting none. So the check supports a large change's direction, and not its size. Most measured doses are unknown, and two values are inferred from abstracts. The other elements, and the gap, thickness and energy, are unchecked.", "properties": {"threshold shift": {"bar": "missed, with differences between layers 0.32 V off, where 0.25 was allowed and predicting no change gives 0.44, and two of three measured positive shifts not reproduced", "least_change_taken_as_resolved": "0.75 V"}}}, "limits": "There is no silicon channel, gate metal or fixed charge, and the layer was put at the interface by hand. The potentials have no explicit long-range electrostatics. PET-MAD's energies favour large dipoles more than r²SCAN's do, so it probably exaggerates differences between layers. The slab's free faces can set its gap. The melt's height is fixed by an assumed volume for each oxide, which the added thickness mostly repeats.", "zero_of_the_shifts": "The blank only adds HfO₂ to HfO₂, which should shift nothing, yet its vacuum step lies 0.26 ± 0.05 V from that of the stack with no layer, for an unknown cause. So the zero of these shifts is unsure by about that much, and those from the blank were mostly more negative than the measured ones.", "cells": 127, "threshold_shift_V": {"mean": -2.036, "standard_error": 0.105}, "added_thickness_angstrom": {"mean": 3.715, "standard_error": 0.034}, "slab_gap_r2SCAN_plus_HSE06_opening_eV": {"mean": 3.667, "standard_error": 0.077}, "energy_per_cation_from_crystalline_oxide_eV": {"mean": -1.425, "standard_error": 0.031}, "single_cells_shifts_V": [-1.22, -3.25, -1.24, -1.12, -1.57, 0.31, -2.02, -3.35, -1.33, -2.92, -1.32, -2.8, -3.36, -2.15, -2.94, -1.0, -2.2, -3.39, -0.04, 0.3, -2.46, -3.18, -2.45, -2.48, -2.25, 0.15, -2.14, -1.76, -3.22, -0.67, -0.84, -3.72, -2.09, -2.01, -1.02, -2.88, -3.78, 0.4, -3.38, -2.38, -2.31, -2.24, -1.3, -2.41, -4.14, -1.27, -3.23, -2.61, -3.27, -3.81, -4.49, -1.04, -2.67, -0.88, -0.95, -3.78, -0.55, 0.2, -3.94, -2.92, -3.64, -3.07, -2.77, -4.17, -1.83, -1.42, -3.08, -1.67, -2.84, -1.37, -0.62, 0.54, -1.28, -2.46, -1.26, -2.42, -1.19, -3.31, -2.75, -2.53, -1.4, -1.22, -1.87, -1.87, -3.58, -1.34, 0.62, -1.82, -2.88, -2.25, -1.43, -0.08, -1.87, -1.4, -3.28, -1.23, -0.74, -3.04, -2.55, -2.72, -3.1, 0.09, -1.34, -1.92, -2.39, -2.69, -3.34, -1.85, -2.97, -3.55, -2.41, -2.9, -2.8, -0.53, -1.4, 0.24, -1.05, -2.66, -4.07, -1.68, -2.48, 1.07, -2.63, -1.61, -1.17, -1.47, -2.48], "report": "Means over 127 cells, each ± its standard error. Learned potentials melted, quenched and relaxed them, and r²SCAN relaxed their middles further.\nLeft out: 1 because an atom of the melt reached an outer face.\nThreshold shift from the blank: −2.04 ± 0.11 V. Single cells scatter by 1.19 V, with quartiles of −2.91, −2.20 and −1.27 V.\nThat is a dipole of −0.74 ± 0.04 D for each added cation, counted positive where the hafnia's side is positive.\nFrom the stack with no layer, the shift would be −1.77 ± 0.11 V. The check against measurements didn't settle which zero is better.\nFormal ionic charges on the same atoms, with no electronic screening, would give −4.99 ± 0.50 V from the blank.\nIn 4 of the cells, HSE06 at fixed atoms moves the shift by −0.01 ± 0.03 V. That isn't included.\nNo measured shift was compared for Cs.\nNo measured shift was compared for Pb.\nCs: effective coordination number 5.1, with Cs–O bonds of 3.06 Å. Of its oxygens, 54% also bind Si and 49% Hf. Its depths have a standard deviation of 1.9 Å.\nPb: effective coordination number 3.5, with Pb–O bonds of 2.30 Å. Of its oxygens, 25% also bind Si and 75% Hf. Its depths have a standard deviation of 2.1 Å.\nAgainst the stack with no layer, Si–O–Si bridges change by +2.1 ± 0.1 a cell, and oxygens on just one Si by −4.0 ± 0.2. Against the blank, whose HfO₂ itself opens about two bridges, they change by +4.1 ± 0.1 and −8.0 ± 0.3.\nCells with an O–O bond: 1.\nThickness added to the stack with no layer: +3.71 ± 0.03 Å. The melt was held 3.69 Å taller, by an assumed 50.9 Å³ for each added cation with its oxygen, so this thickness mostly repeats an input.\nGap of the whole slab: 3.67 ± 0.08 eV, against 5.09 in the blank. It is r²SCAN's mean of 2.85 eV, plus the 0.81 eV that HSE06 adds in 4 of the cells.\nIn r²SCAN the highest filled state lies 85% on O, 9% on Pb, with 18% in the two unmelted outer layers. In r²SCAN the lowest empty state lies 54% on O, 16% on Si, 16% on Pb, 9% on Cs, 6% on Hf, with 35% in the two unmelted outer layers. A state's shares are as our DFT code divides it among the atoms, and another division would give other shares.\nEnergy to take in a cation from Cs₂O (space group 166, relaxed in r²SCAN in VASP) and PbO (space group 129, relaxed in r²SCAN in VASP): −1.42 ± 0.03 eV. It includes what the fast quench leaves in the glass.\nr²SCAN's root mean square force on the melted atoms was 0.42 eV/Å before it relaxed them. The largest force left in a cell has a median of 0.11 eV/Å, and is at most 1.74.", "run_times": ["melt and quench of 2 cells with the learned potential PET-MAD, 64 runs (157 atoms): 2,016 to 4,639 s each on 4 vCPUs (AMD EPYC, Intel Xeon).", "r²SCAN relaxation in our DFT code, 127 runs (157 atoms): 111 to 1,214 s each on 16 vCPUs (AMD EPYC, Intel Xeon).", "HSE06 single point in our DFT code, 4 runs (157 atoms): 427 to 659 s each on 16 vCPUs (AMD EPYC)."]}